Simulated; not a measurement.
{"formula": "Cs2GaVF6", "space_group": "R-3m", "property": "relaxed structure and formation energy", "method": {"name": "r²SCAN+U (U = 1 eV on V)", "program": "dft", "known_error": "On oxides and halides with a U in our tests, it missed measured formation enthalpies by 0.03 eV per atom and volumes by 1% on average. Its competing phases and elements may have used any of our builds. Put on one zero, their energies agreed within 0.13 meV per atom in nine of ten, but about one magnetic run in fifty ended in another state."}, "notes": ["A learned potential took the relaxation's first steps, and DFT finished it. No distortion of lower symmetry was looked for, except any that an order of spins or orbitals brings, so the crystal may be unstable against one.", "The hull is built from a list of measured and predicted phases of these elements, in the same method. Most of those were relaxed by a learned potential and then loosely by DFT, which in a few left the potential's cell as it was.", "The energies of the metals with a U, and of O₂, F₂ and Cl₂, each have a shift that is fitted to measured formation enthalpies.", "In our tests on fluorides of Cr and Co, the method favoured the metal's higher valence by about 0.2 eV per metal atom, which bears on the energy above the hull.", "The formation energy is relative to bcc Cs, α-Ga, V's fitted energy and F₂'s fitted energy.", "Our list of phases has no other structure of this formula, so none was compared.", "In our tests on five chlorides and bromides, the gap in r²SCAN with a U was up to 1.5 eV too narrow. We have tested no fluoride, whose gap may be several eV too narrow.", "r²SCAN+U can choose the wrong magnetic order, or give one to a crystal that really has none.", "With a U, an order of the d orbitals can distort a crystal far more than it really does."], "caution": "Some of these results are doubtful; see the notes after them.", "structure": {"cell": {"a": 6.357, "c": 15.644}, "sites": [["Cs", "6c", 0, 0, 0.2493], ["Ga", "3a", 0, 0, 0], ["V", "3b", 0, 0, 0.5], ["F", "18h", 0.1448, 0.8552, 0.5723]], "relaxed_in": "r²SCAN+U (U = 1 eV on V)", "before_relaxation": {"source": "a calculated one from the Alexandria database", "space_group": "Fm-3m", "cell": {"a": 9.154}, "sites": [["Cs", "8c", 0.25, 0.25, 0.25], ["Ga", "4a", 0, 0, 0], ["V", "4b", 0.5, 0.5, 0.5], ["F", "24e", 0.2821, 0, 0]]}}, "values": {"formation_energy_eV_per_atom": -2.867, "energy_above_hull_meV_per_atom": 103, "band_gap_eV": 1.86, "gap_is_direct": false, "least_direct_gap_eV": 1.91, "density_g_per_cm3": 4.55, "volume_Å3_per_atom": 18.25, "magnetic_order": "ferromagnetic", "kind_of_order_is_decided_in_this_method": false, "net_moment_μB_per_formula_unit": 2.0, "dimensions_of_bonding": 3, "is_polar": false, "nearest_neighbours_Å": {"V–F": 1.96, "Ga–F": 2.55, "Cs–F": 3.19}, "neighbours": {"Cs": "12 F (9 at 3.19 and 3 at 3.21 Å) [CsF₁₂ cuboctahedron]", "Ga": "6 F at 2.55 Å [GaF₆ octahedron]", "V": "6 F at 1.96 Å [VF₆ octahedron]", "F": "1 V at 1.96 Å, 1 Ga at 2.55 Å (V–F–Ga 180°) and 4 Cs (3 at 3.19 and 1 at 3.21 Å)"}, "shortest_distances_of_other_pairs_Å": {"Cs–V": 3.89, "Cs–Ga": 3.9}, "lowest_mixture_of_other_formulas": [{"formula": "Cs2GaF5", "space_group": "P4/mmm", "share_of_atoms": 0.343, "formation_energy_eV_per_atom": -3.067, "structure_is_from": "OQMD"}, {"formula": "Cs2VF5", "space_group": "P4/mmm", "share_of_atoms": 0.343, "formation_energy_eV_per_atom": -3.203, "structure_is_by_analogy": true}, {"formula": "CsV2F6", "space_group": "Fd-3m", "share_of_atoms": 0.257, "formation_energy_eV_per_atom": -3.189, "structure_is_from": "our own calculations"}, {"formula": "Ga", "share_of_atoms": 0.057}], "energy_above_that_mixture_meV_per_atom": 103}, "notes_on_the_results": {"notes": ["Another state ties with parallel spins, which are shown by convention.", "The lowest orders that were compared lie within 1 meV per magnetic atom of each other, so in this method the crystal would order only below about 10 K, if at all, unless other pairs of spins couple more strongly.", "The crystal's structure is within 0.1 Å of space group Fm-3m.", "The crystal's relaxation began in space group Fm-3m with 10 atoms in the primitive cell, and didn't keep that symmetry.", "Through its 6 F, Ga shares corners with 6 V. Through its 6 F, V shares corners with 6 Ga. That count leaves out Cs.", "The magnetic order is undecided, since the lowest states are too close to rank with confidence.", "Occupations of the d shells' natural orbitals, out of 1 for each spin, with U = 1 eV on V: V, majority 0.99 × 2, 0.21 × 2, 0.11 and minority 0.18 × 2, 0.09, 0.07 × 2.", "The electrons with a U may settle in several states, and this is the lowest that a search found in this cell. The orbitals with a U have less symmetry than the starting structure, and the atoms were free to follow.", "The band gap is indirect, from the zone-boundary point k = (0, 0.5, 1) to the zone-boundary point k = (0, 0, 1.5). Both edges of the gap belong to the majority spin. The least direct gap within one spin lies at the zone-boundary point k = (0, 0.5, 1). Here k is in the reciprocal axes of the conventional cell."]}, "run_times": {"relaxation_and_ground_state": ["The learned potential PET-OMat, first guess at the structure, which DFT may not use (10 atoms): 8 s on 4 vCPUs (AMD EPYC).", "r²SCAN+U single point, 3 runs (10 atoms): from 5 s (3×3×3 k-mesh, light settings) to 23 s (4×4×4 k-mesh, spin-polarised) on 4 vCPUs (Intel Xeon), summing to 43 s.", "r²SCAN+U search for the lowest filling of the orbitals, 3 runs (10 atoms, 16 k-points, spin-polarised, light settings): 8 s to 1.7 min each on 4 vCPUs (Intel Xeon), summing to 2.8 min.", "r²SCAN+U single point, 13 runs (spin-polarised): from 6 s (10 atoms, 3×3×3 k-mesh, light settings) to 30 s (10 atoms, 4×4×4 k-mesh) on 4 vCPUs (Intel Xeon), summing to 3.0 min.", "r²SCAN+U relaxation, 3 runs (10 atoms, 4×4×4 k-mesh, spin-polarised): from 19 s (4 steps) to 45 s (5 steps) on 4 vCPUs (Intel Xeon), summing to 87 s.", "r²SCAN+U relaxation, 2 runs (spin-polarised, 2 steps): 10 s (10 atoms, 6×6×6 k-mesh) and 33 s (20 atoms, 108 k-points) on 16 vCPUs (Intel Xeon).", "r²SCAN+U single point with band energies, 2 runs (10 atoms, 6×6×6 k-mesh, spin-polarised): 7 s (bands at 60 k-points) and 9 s (bands at 37 k-points) on 16 vCPUs (Intel Xeon).", "Together these used 48 vCPU-minutes."]}}